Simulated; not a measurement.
{"formula": "CoCO3", "space_group": "R-3c", "property": "relaxed structure and ground state", "method": {"name": "LDA", "program": "dft", "in_general": "The crystal is relaxed with density functional theory in a plane-wave PAW code, using LDA, the local density approximation, with spin. DFT starts from a learned potential's guess (PET-MAD or PET-OMat) where that lies near the starting structure, and from the starting structure too where the guess goes far. A few collinear magnetic orders are tried wherever a moment survives, and the relaxation keeps the starting symmetry unless such an order lowers it. All this is at 0 K, for perfectly ordered crystals, without zero-point energy, spin–orbit coupling, a Hubbard U or long-range dispersion forces.", "caveats": ["The ground state's runs didn't search the filling of the open d or f shell, so a state of lower energy, perhaps with a gap, may have been missed.", "Its PAW files were made for PBE, and in tests two programs' LDA formation energies typically differed by 0.01 eV per atom, and by 0.02 in oxides."]}, "values": {"volume_Å3_per_atom": 8.41, "density_g_per_cm3": 4.7, "formation_energy_eV_per_atom": -1.316, "band_gap_eV": 0.0, "magnetic_order": "antiferromagnetic", "net_spin_moment_μB_per_formula_unit": 0.0, "largest_atomic_spin_moment_μB": 2.13}, "structure": {"cell": {"a": 4.528, "c": 14.204}, "sites": [["Co", "6b", 0, 0, 0], ["C", "6a", 0, 0, 0.25], ["O", "18e", 0.2834, 0, 0.25]], "relaxed_in": "LDA", "starting_structure": "a measured one from the Crystallography Open Database", "before_relaxation": {"space_group": "R-3c", "cell": {"a": 4.662, "c": 14.963}, "sites": [["Co", "6b", 0, 0, 0], ["C", "6a", 0, 0, 0.25], ["O", "18e", 0.2766, 0, 0.25]]}}, "measured": ["Measured at an unlisted temperature: a = 4.662 Å and c = 14.963 Å (Pertlik, Acta Crystallographica C, 1986; COD 9007713). The relaxed volume is 10.4% smaller. In the measured cell, the relaxed fractional coordinates put every atom within 0.04 Å of its measured place."], "notes_on_the_results": {"notes": ["Relaxed CoCO₃: space group R-3c, 10 atoms in the primitive cell, 8.41 Å³ per atom, 4.70 g/cm³", "Neighbours: Co has 6 O at 2.02 Å [CoO₆ octahedron]. C has 3 O at 1.28 Å. O has 1 C at 1.28 Å and 2 Co at 2.02 Å. The shortest Co–Co distance is 3.53 Å.", "Formation energy: −1.316 eV per atom, from ferromagnetic hcp Co (space group P6_3/mmc), graphite (space group P6_3/mmc) and O₂ molecules.", "Magnetism: antiferromagnetic, with no net moment. Spins are opposed in 1/3 of the Co–Co pairs at 3.53 Å and in 2/3 at 4.53 Å. The spins form alternating (012) layers, 3.4 Å apart. The moments within atomic spheres, whose radii are about 0.4 of each atom's shortest bond and so grow with it, are Co ±2.13; O ±0.06 and 0.00 μB.", "This is the lowest state found from 13 collinear starts. On the structure relaxed from parallel spins, rougher runs with fewer k-points give the states these energies in meV per Co, by the share of Co–Co pairs that are opposed: this order (1/3 at 3.54 Å, 2/3 at 4.56 Å and 2/3 at 5.43 Å), −7.3; half at 3.54 Å, 2/3 at 4.56 Å and 1/3 at 5.43 Å, −2.8; parallel, 0; 2/3 at 3.54 Å, 2/3 at 4.56 Å and 1/3 at 5.43 Å, +7.1; all at 3.54 Å, none at 4.56 Å and none at 5.43 Å, +41. With each relaxed and with the full k-points, this state lies 8.0 meV per Co below parallel spins. The list leaves out further states, from +9.0 up.", "This order strains the crystal by up to 0.6% and shifts atoms by up to 0.02 Å, which is averaged out in the structure above. Before that averaging, Co has 6 O (2 at 2.00, 2 at 2.02 and 2 at 2.03 Å).", "Band gap (LDA): none, so it is a metal. The density of states at the Fermi level, averaged over about 0.1 eV, is 0.99 per eV per atom."]}, "run_times": {"this_calculation": ["LDA single point, 20 runs: from 2 s (10 atoms, 245 k-points, light settings) to 38 s (10 atoms, 1,372 k-points, spin-polarised) on 4 vCPUs, summing to 5.0 min.", "LDA single point, 5 runs (spin-polarised): from 7 s (10 atoms, 196 k-points, light settings) to 30 s (20 atoms, 128 k-points, light settings) on 16 vCPUs (AMD EPYC), summing to 82 s.", "LDA relaxation, 5 runs (spin-polarised): from 9 s (10 atoms, 448 k-points, 5 steps) to 2.9 min (10 atoms, 480 k-points, 22 steps) on 16 vCPUs (AMD EPYC), summing to 4.3 min.", "LDA relaxation (10 atoms, 448 k-points, 9 steps): 24 s on 4 vCPUs (AMD EPYC).", "LDA single point with band energies (20 atoms, 686 k-points, bands at 365 k-points, spin-polarised): 1.8 min on 16 vCPUs (Intel Xeon).", "Together these used 2.4 vCPU-hours."]}}